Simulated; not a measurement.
{"formula": "AgBiS2", "space_group": "R-3m", "property": "surface energy and band edges", "of": {"face": "(0 0 0 1)", "termination": "half a plane of Ag, with S at 1.54 Å beneath it as cut"}, "method": {"name": "r²SCAN on a slab, with HSE06 for the band edges that are marked so", "program": "dft", "known_error": "In our tests on ten faces, ionisation energies were on average 0.4 eV off in HSE06 and 0.8 in r²SCAN, and up to 1.1 and 1.7 too low (MgO), and seven faces' affinities 0.3 and 0.4 eV off on average, and up to 0.9 and 1.2; the surface energy is untested."}, "notes": ["The band edges are the crystal's own, and leave out the face's states in the gap.", "The cut leaves half of one plane on each side, and a face that ends in a whole plane can have very different values.", "The cut breaks 21.4 Ag–S (2.79 Å) bonds per nm², for the two new faces together.", "The slab is bare and stoichiometric. A learned potential (PET-OMat) chose its cut and starting positions, from which r²SCAN relaxed it, with its middle held. A reconstruction may have been missed.", "The remaining notes are on the crystal's structure and ground state.", "A measured crystal that otherwise matches it is reported with a distortion to a lower symmetry, which the calculated one lacks.", "r²SCAN puts Cu's and Ag's filled d levels too high, so such a compound's gap is typically 0.6 to 1.1 eV too narrow, and can close.", "With spin–orbit coupling a gap in r²SCAN is usually too narrow, so it needn't be nearer the real one than the gap without."], "structure": {"cell": {"a": 4.027, "c": 19.01}, "sites": [["Ag", "3a", 0, 0, 0], ["Bi", "3b", 0, 0, 0.5], ["S", "6c", 0, 0, 0.2525]], "relaxed_in": "r²SCAN", "starting_structure": "a calculated one from the Materials Project", "slab": {"atoms": 24, "thickness_A": 19.0, "surface_cell": {"a": 4.03, "b": 6.98, "gamma": 90.0}}}, "values": {"surface_energy_J_per_m2": 0.46, "ionisation_energy_eV": 4.54, "electron_affinity_eV": 3.76, "ionisation_energy_hse06_eV": 4.79, "electron_affinity_hse06_eV": 3.69, "gap_at_face_eV": 0.68, "empty_surface_states_below_conduction_bottom_eV": 0.1, "tensile_surface_stress_averaged_over_directions_N_per_m": -0.7, "outer_atoms_move_out_from_slab_middle_A": {"Ag": -0.65}}, "ground_state": {"method": "r²SCAN", "program": "dft", "energy_above_hull_meV_per_atom": 10, "magnetic_order": "none"}, "notes_on_the_results": {"notes": ["The values leave out spin–orbit coupling, which takes the crystal's gap from 0.78 to 0.37 eV, and can move both band edges.", "The remaining notes are on the crystal's structure and ground state.", "The crystal lies 10 meV per atom above another structure of this formula, one from our own calculations in space group P3_121."]}, "run_times": {"this_property": ["The learned potential PET-OMat, first guess at the structure, which DFT may not use (4 atoms): 21 s on 4 vCPUs (Intel Xeon).", "The learned potential PET-OMat, screening and relaxations of candidate slabs, 3 runs (at most 128 atoms): from 27 s (1 face) to 5.5 min (13 faces) on 16 vCPUs, summing to 6.8 min.", "r²SCAN relaxation in a fixed cell, 6 runs (cell with vacuum): from 17 s (16 atoms, 24 k-points, 6 steps) to 37 s (28 atoms, 24 k-points, 8 steps) on 16 vCPUs (AMD EPYC), summing to 2.4 min.", "r²SCAN single point, 5 runs (cell with vacuum): from 10 s (20 atoms, 35 k-points) to 19 s (32 atoms, 28 k-points) on 16 vCPUs (AMD EPYC), summing to 70 s.", "r²SCAN single point, 7 runs: from 15 s (4 atoms, 336 k-points) to 30 s (16 atoms, 35 k-points, cell with vacuum) on 4 vCPUs (AMD EPYC), summing to 2.4 min.", "r²SCAN single point with band energies, 3 runs (bands at 26 k-points, cell with vacuum): from 21 s (24 atoms, 35 k-points) to 42 s (32 atoms, 28 k-points) on 16 vCPUs (AMD EPYC), summing to 99 s.", "r²SCAN single point with band energies (4 atoms, 196 k-points, bands at 1 k-point): 4 s on 4 vCPUs (AMD EPYC).", "HSE06 single point with band energies (4 atoms, 196 k-points, bands at 6 k-points): 14 s on 16 vCPUs (AMD EPYC).", "HSE06 single point, 4 runs: from 19 s (4 atoms, 196 k-points) to 8.0 min (24 atoms, 12 k-points, cell with vacuum) on 16 vCPUs (AMD EPYC), summing to 15 min.", "Together these used 7.4 vCPU-hours.", "These runs were for 3 cuts of its faces together."]}}